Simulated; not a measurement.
{"formula": "Na2CeCdSe4", "space_group": "P2/m", "property": "relaxed structure and formation energy", "method": {"name": "r²SCAN+rVV10", "program": "dft", "known_error": "On compounds with a large volume per atom in our tests, it missed measured formation enthalpies by 0.06 eV per atom and volumes by 1.7% on average. Its competing phases and elements may have used any of our builds. Put on one zero, their energies agreed within 0.13 meV per atom in nine of ten, but about one magnetic run in fifty ended in another state."}, "notes": ["A learned potential took the relaxation's first steps, and DFT finished it. No distortion of lower symmetry was looked for, except any that an order of spins or orbitals brings, so the crystal may be unstable against one.", "The hull is built from a list of measured and predicted phases of these elements, in the same method. Most of those were relaxed by a learned potential and then loosely by DFT, which in a few left the potential's cell as it was.", "A label such as Na1 counts that element's sites, in the structure's order.", "The formation energy is relative to bcc Na, fcc Ce, hcp Cd and trigonal Se.", "Our list of phases has no other structure of this formula, so none was compared.", "r²SCAN leaves the 4f electron of trivalent Ce at the Fermi level, which can make an insulator a metal. A partly filled 4f shell has several states in r²SCAN, and a calculation can end in one that is up to 0.1 eV per atom above the lowest."], "caution": "Some of these results are doubtful; see the notes after them.", "values": {"formation_energy_eV_per_atom": -1.401, "energy_above_hull_meV_per_atom": 28, "cohesive_energy_eV_per_atom": 3.75, "band_gap_eV": 0.78, "gap_is_direct": true, "least_direct_gap_eV": 0.78, "density_g_per_cm3": 5.1, "volume_Å3_per_atom": 25.0, "magnetic_order": "none", "dimensions_of_bonding": 3, "is_polar": false, "nearest_neighbours_Å": {"Cd–Se": 2.83, "Ce–Se": 2.84, "Na–Se": 2.93}, "neighbours": {"Na1": "6 Se (2 at 2.93 and 4 at 3.02 Å) [NaSe₆ octahedron, angles 85 to 95°]", "Na2": "6 Se (4 at 2.99 and 2 at 3.02 Å) [NaSe₆ octahedron, angles 86 to 94°]", "Ce": "6 Se (2 at 2.84 and 4 at 2.86 Å) [CeSe₆ octahedron]", "Cd": "6 Se (4 at 2.83 and 2 at 2.92 Å) [CdSe₆ octahedron, angles 86 to 94°]", "Se1": "2 Ce at 2.86 Å, 1 Cd at 2.92 Å and 3 Na (1 at 2.93 and 2 at 2.99 Å)", "Se2": "2 Cd at 2.83 Å, 1 Ce at 2.84 Å and 3 Na at 3.02 Å"}, "lowest_mixture_of_other_formulas": [{"formula": "Na2CeSe3", "space_group": "C2/m", "share_of_atoms": 0.75, "formation_energy_eV_per_atom": -1.663, "structure_is_from": "Alexandria"}, {"formula": "CdSe", "space_group": "P6_3mc", "share_of_atoms": 0.25, "formation_energy_eV_per_atom": -0.726, "structure_is_from": "the Materials Project"}], "energy_above_that_mixture_meV_per_atom": 28}, "structure": {"cell": {"a": 6.992, "b": 4.152, "c": 7.318, "beta": 109.71}, "sites": [["Na", "1a", 0, 0, 0], ["Na", "1e", 0.5, 0.5, 0], ["Ce", "1f", 0, 0.5, 0.5], ["Cd", "1g", 0.5, 0, 0.5], ["Se", "2m", 0.2398, 0, 0.7393], ["Se", "2n", 0.259, 0.5, 0.2733]], "relaxed_in": "r²SCAN+rVV10", "before_relaxation": {"source": "a calculated one from the Alexandria database", "space_group": "P2/m", "cell": {"a": 7.096, "b": 4.188, "c": 7.438, "beta": 109.78}, "sites": [["Na", "1a", 0, 0, 0], ["Na", "1e", 0.5, 0.5, 0], ["Ce", "1f", 0, 0.5, 0.5], ["Cd", "1g", 0.5, 0, 0.5], ["Se", "2m", 0.235, 0, 0.7375], ["Se", "2n", 0.2602, 0.5, 0.2769]]}}, "notes_on_the_results": {"notes": ["Through its 6 Se, Na1 shares edges with 6 Na, 4 Ce and 2 Cd, and corners with 6 Cd. Through its 6 Se, Na2 shares edges with 6 Na, 2 Ce and 4 Cd, and corners with 6 Ce. Through its 6 Se, Ce shares edges with 6 Na, 2 Ce and 4 Cd, and corners with 6 Na. Through its 6 Se, Cd shares edges with 6 Na, 4 Ce and 2 Cd, and corners with 6 Na.", "No moments survive from a start with parallel spins.", "The band gap is direct, at the zone-boundary point k = (0, 0.5, 0). The conduction bands are as low at the zone-boundary point k = (0, 0, 0.5), to within 0.01 eV. Here k is in the reciprocal axes of the conventional cell.", "At its size, the gap in r²SCAN+rVV10 is typically 20 to 40% too narrow, by our tests, and can be under half the real one.", "Its Ce comes out tetravalent, with no moment, which is doubtful in a compound without N, O, F or Cl: in our tests Ce was trivalent in all 30 such compounds that had a gap and a measured structure, though most of their formulas ask for that. So the real crystal, if it exists, may have moments on Ce, and then a narrower gap or none, whatever the method's usual error."]}, "run_times": {"relaxation_and_ground_state": ["The learned potential PET-MAD, first guess at the structure, which DFT may not use (8 atoms): 22 s on 4 vCPUs (AMD EPYC).", "r²SCAN+rVV10 single point, 2 runs (8 atoms): 23 s (48 k-points, spin-polarised) and 23 s (200 k-points) on 4 vCPUs (Intel Xeon).", "r²SCAN+rVV10 single point (8 atoms, 256 k-points): 15 s on 16 vCPUs (Intel Xeon).", "r²SCAN+rVV10 relaxation (8 atoms, 96 k-points, 5 steps): 9 s on 16 vCPUs (Intel Xeon).", "r²SCAN+rVV10 single point with band energies, 2 runs (8 atoms, 120 k-points): 14 s (bands at 70 k-points) and 16 s (bands at 193 k-points) on 16 vCPUs.", "r²SCAN+rVV10 single point with band energies (8 atoms, 120 k-points, bands at 15 k-points): 17 s on 4 vCPUs (Intel Xeon).", "Together these used 20 vCPU-minutes."]}}